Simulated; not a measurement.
{"formula": "MnPS3", "space_group": "C2/m", "property": "relaxed structure and ground state", "method": {"name": "SCAN", "program": "VASP 6.6.1", "in_general": "The crystal is relaxed with density functional theory in VASP, a plane-wave PAW code, using SCAN, a meta-GGA functional, with spin. DFT starts from a learned potential's guess (PET-MAD or PET-OMat) where that lies near the starting structure, and from the starting structure too where the guess goes far. A few collinear magnetic orders are tried wherever a moment survives, and the relaxation keeps the starting symmetry unless such an order lowers it. All this is at 0 K, for perfectly ordered crystals, without zero-point energy, spin–orbit coupling, a Hubbard U or long-range dispersion forces. VASP gives the energies, forces and stresses, and our own optimiser moves the atoms and the cell, with the stress corrected for the finite cutoff."}, "caution": "Some of these results are doubtful; see the notes after them.", "structure": {"cell": {"a": 6.045, "b": 10.476, "c": 6.95, "beta": 106.61}, "sites": [["Mn", "4g", 0, 0.1672, 0], ["P", "4i", 0.4457, 0, 0.8358], ["S", "4i", 0.2555, 0, 0.2414], ["S", "8j", 0.2416, 0.3382, 0.2422]], "relaxed_in": "SCAN", "starting_structure": "a calculated one from the Materials Project", "before_relaxation": {"space_group": "C2/m", "cell": {"a": 6.076, "b": 10.515, "c": 7.053, "beta": 106.48}, "sites": [["Mn", "4g", 0, 0.1668, 0], ["P", "4i", 0.4462, 0, 0.8378], ["S", "4i", 0.2564, 0, 0.2391], ["S", "8j", 0.2405, 0.3387, 0.2391]]}}, "values": {"volume_Å3_per_atom": 21.09, "density_g_per_cm3": 2.87, "formation_energy_eV_per_atom": -0.642, "band_gap_eV": 1.98, "least_direct_gap_eV": 2.03, "magnetic_order": "antiferromagnetic", "net_spin_moment_μB_per_formula_unit": 0.0, "largest_atomic_spin_moment_μB": 4.34}, "notes_on_the_results": {"notes": ["Relaxed MnPS₃: space group C2/m, 10 atoms in the primitive cell, 21.09 Å³ per atom, 2.87 g/cm³", "Neighbours: Mn has 6 S at 2.60 Å [MnS₆ octahedron, angles 86 to 96°]. P has 3 S (2 at 2.02 and 1 at 2.03 Å) and 1 P at 2.19 Å. S1 has 1 P at 2.03 Å and 2 Mn at 2.60 Å. S2 has 1 P at 2.02 Å and 2 Mn at 2.60 Å. The shortest Mn–Mn distance is 3.49 Å.", "The strongest bonds, judged by their lengths, form layers, and the shortest contact between those is S–S at 3.95 Å.", "Formation energy: −0.642 eV per atom, from antiferromagnetic δ-Mn (space group Im-3m, not its usual form), black P (space group Cmce; measured enthalpies usually start from red P or else from white P, which lies higher) and orthorhombic S₈ (space group Fddd).", "Magnetism: antiferromagnetic, with no net moment. Spins are opposed in all of the Mn–Mn pairs at 3.49 Å and in all at 3.50 Å. The spins form alternating (010) layers, 1.7 to 3.5 Å apart. The moments within atomic spheres, whose radii are about 0.4 of each atom's shortest bond and so grow with it, are Mn ±4.34 μB.", "This is the lowest state found from 12 collinear starts. On the structure relaxed from parallel spins, rougher runs with fewer k-points give the states these energies in meV per Mn, by the share of Mn–Mn pairs that are opposed: all at 3.50 Å, all at 6.96 Å, none at 6.97 Å and all at 7.00 Å, −57; this order (all at 3.50 Å, none at 6.96 Å, all at 6.97 Å and all at 7.00 Å), −57; 1/3 at 3.50 Å, none at 6.96 Å, half at 6.97 Å and all at 7.00 Å, −36; 1/3 at 3.50 Å, all at 6.96 Å, half at 6.97 Å and all at 7.00 Å, −36; parallel, 0. With each relaxed and with the full k-points, this state lies 59 meV per Mn below parallel spins. The order that is lowest in the list has no final run to set against this one, so the pattern of the opposed spins is in doubt. The list leaves out further states, from −35 up.", "Band gap (SCAN): 1.98 eV, indirect, from a point near k = (0.4, 1, −0.32) to a point near k = (0.65, 0, −0.37). The least direct gap is 2.03 eV, at a point near k = (0.35, 1, −0.33). Here k is in the reciprocal axes of the conventional cell."], "on_the_method": {"caveats": ["The order that is lowest in the list has no final run to set against this one, so the pattern of the opposed spins is in doubt."]}}, "run_times": {"this_calculation": ["VASP, SCAN single point, 10 runs (spin-polarised, light settings): from 3.1 min (10 atoms, 3×3×3 k-mesh) to 7.2 min (20 atoms, 12 k-points) on 4 vCPUs, summing to 51 min.", "VASP, SCAN single point, 6 runs (20 atoms, 12 k-points, spin-polarised, light settings): 2.7 to 6.3 min each on 16 vCPUs, summing to 29 min.", "The learned potential PET-OMat, finite-difference Hessian to precondition DFT's relaxation, 4 runs (10 atoms): 8 to 11 s each on 4 vCPUs, summing to 40 s.", "VASP, SCAN relaxation, 4 runs (10 atoms, spin-polarised): from 15 min (3×3×3 k-mesh, 4 steps) to 45 min (48 k-points, 10 steps) on 16 vCPUs, summing to 93 min.", "VASP, SCAN single point with band energies (10 atoms, 100 k-points, bands at 159 k-points, spin-polarised): 17 min on 16 vCPUs (AMD EPYC).", "Together these used 40 vCPU-hours."]}}